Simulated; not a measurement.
{"formula": "Ca3IrO6", "space_group": "P2_1/c", "property": "relaxed structure and formation energy", "method": {"name": "r²SCAN", "program": "dft", "known_error": "On oxides and halides in our tests, it missed measured formation enthalpies by 0.07 eV per atom and volumes by 1% on average. Its competing phases and elements may have used one too. Put on one zero, their energies agreed within 0.13 meV per atom in nine of ten, but about one magnetic run in fifty ended in another state."}, "notes": ["A learned potential took the relaxation's first steps, and DFT finished it. No distortion of lower symmetry was looked for, except any that an order of spins or orbitals brings, so the crystal may be unstable against one.", "The values with spin–orbit coupling rest on a further run, with no atom moved and the spins started along c. All the others leave it out.", "The hull is built from a list of measured and predicted phases of these elements, in the same method. Most of those were relaxed by a learned potential and then loosely by DFT, which in a few left the potential's cell as it was.", "In our tests the cohesive energies of 22 transition metals missed by 0.4 eV per atom on average, and a compound carries its elements' errors in proportion.", "A label such as Ca1 counts that element's sites, in the structure's order.", "The formation energy is relative to fcc Ca, fcc Ir and O₂ molecules.", "Its gap is called direct or indirect in the zone of the magnetic cell, which is twice as large as the crystal's primitive cell and folds its bands.", "The magnetic orders were compared without spin–orbit coupling, which is strong on Ir, and can change which is lowest.", "r²SCAN can choose the wrong magnetic order, or give one to a crystal that really has none."], "caution": "Some of these results are doubtful; see the notes after them.", "structure": {"cell": {"a": 5.518, "b": 5.807, "c": 9.688, "beta": 124.67}, "sites": [["Ca", "2a", 0, 0, 0], ["Ca", "4e", 0.2636, 0.0617, 0.7456], ["Ir", "2d", 0.5, 0, 0.5], ["O", "4e", 0.1586, 0.0515, 0.2738], ["O", "4e", 0.2679, 0.6779, 0.0519], ["O", "4e", 0.4003, 0.2235, 0.0694]], "relaxed_in": "r²SCAN", "before_relaxation": {"source": "a calculated one from the Open Quantum Materials Database", "space_group": "P2_1/c", "cell": {"a": 5.518, "b": 5.794, "c": 9.658, "beta": 124.55}, "sites": [["Ca", "2a", 0, 0, 0], ["Ca", "4e", 0.2672, 0.0637, 0.7476], ["Ir", "2d", 0.5, 0, 0.5], ["O", "4e", 0.1522, 0.0512, 0.2723], ["O", "4e", 0.2708, 0.68, 0.0562], ["O", "4e", 0.3999, 0.2199, 0.0701]]}}, "values": {"formation_energy_eV_per_atom": -2.362, "energy_above_hull_meV_per_atom": 0, "cohesive_energy_eV_per_atom": 5.4, "band_gap_eV": 0.66, "gap_is_direct": false, "least_direct_gap_eV": 0.67, "density_g_per_cm3": 5.31, "volume_Å3_per_atom": 12.77, "magnetic_order": "antiferromagnetic", "kind_of_order_is_decided_in_this_method": true, "net_moment_μB_per_formula_unit": 0.0, "formation_energy_with_spin_orbit_eV_per_atom": -2.371, "band_gap_with_spin_orbit_eV": 0.56, "dimensions_of_bonding": 3, "is_polar": false, "nearest_neighbours_Å": {"Ir–O": 1.92, "Ca–O": 2.26}, "neighbours": {"Ca1": "6 O (2 at 2.26, 2 at 2.29 and 2 at 2.31 Å) [CaO₆ octahedron, angles 85 to 95°]", "Ca2": "8 O at 2.32 to 2.93 Å [1 more O at 3.36 Å]", "Ir": "6 O (2 at 1.92, 2 at 1.93 and 2 at 1.94 Å) [IrO₆ octahedron]", "O1": "1 Ir at 1.93 Å and 3 Ca (1 at 2.29, 1 at 2.32 and 1 at 2.37 Å)", "O2": "1 Ir at 1.92 Å and 4 Ca (2 at 2.26 to 2.35 and 2 at 2.65 to 2.78 Å)", "O3": "1 Ir at 1.94 Å and 4 Ca (3 at 2.31 to 2.55 and 1 at 2.93 Å)"}, "shortest_distances_of_other_pairs_Å": {"Ca–Ca": 3.21, "Ca–Ir": 3.26}, "lowest_mixture_of_other_formulas": [{"formula": "Ca2IrO5", "space_group": "P2_1/c", "share_of_atoms": 0.8, "formation_energy_eV_per_atom": -2.091, "structure_is_by_analogy": true}, {"formula": "CaO", "space_group": "Fm-3m", "share_of_atoms": 0.2, "formation_energy_eV_per_atom": -3.219, "structure_is_from": "the Materials Project"}], "energy_above_that_mixture_meV_per_atom": -46}, "notes_on_the_results": {"notes": ["Through its 6 O, Ca1 shares faces with 2 Ca, edges with 4 Ca, and corners with 2 Ca (Ca–O–Ca 111°) and 6 Ir. Through its 8 O, Ca2 shares faces with 1 Ca and 1 Ir, edges with 6 Ca and 2 Ir, and corners with 7 Ca and 1 Ir. Through its 6 O, Ir shares faces with 2 Ca, edges with 4 Ca, and corners with 8 Ca.", "Another structure of this formula, one from OQMD in space group R-3, lies 2 meV per atom below the crystal, which counts as a tie, and its volume is about 8% larger.", "The relaxed crystal is itself among the listed phases, one from our own calculations.", "Without a U, the gap in r²SCAN of a compound with moments on an open d shell can be several times too narrow."]}, "run_times": {"relaxation_and_ground_state": ["The learned potential PET-MAD, first guess at the structure, which DFT may not use (20 atoms): 15 s on 4 vCPUs (AMD EPYC).", "r²SCAN single point, 2 runs (20 atoms): 12 s (72 k-points, light settings) and 16 s (36 k-points, spin-polarised) on 4 vCPUs (AMD EPYC).", "r²SCAN single point, 14 runs (spin-polarised): from 5 s (20 atoms, 72 k-points, light settings) to 54 s (40 atoms, 96 k-points) on 16 vCPUs (AMD EPYC), summing to 3.7 min.", "r²SCAN relaxation, 2 runs (spin-polarised): 13 s (20 atoms, 72 k-points, 5 steps) and 72 s (40 atoms, 96 k-points, 4 steps) on 16 vCPUs (AMD EPYC).", "r²SCAN single point with band energies, 4 runs (40 atoms, spin-polarised): from 24 s (24 k-points, bands at 13 k-points) to 2.0 min (96 k-points, bands at 155 k-points) on 16 vCPUs (AMD EPYC), summing to 4.4 min.", "r²SCAN+SOC single point with band energies (40 atoms, 24 k-points, bands at 13 k-points): 6.3 min on 16 vCPUs (AMD EPYC).", "Together these used 4.3 vCPU-hours."]}}